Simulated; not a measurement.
{"formula": "RbAlBP2O8(OH)", "space_group": "P2_1/c", "property": "refractive index and optical absorption", "method": {"name": "r²SCAN by independent particles, moved to HSE06's gap, without excitons, local fields, phonons or spin–orbit coupling", "program": "dft", "known_error": "In our tests on 54 crystals with direct gaps over 1.2 eV, it missed the refractive index measured below the gap by 3% on average, while Abbe numbers were about a quarter too high, and absorption near the edge was often only half the measured."}, "notes": ["The onsets share the error of HSE06's gap. In our tests on 19 crystals other than halides to which it gave over 6 eV, HSE06 missed the measured gap, mostly an edge of absorption, by 0.65 eV on average, and was usually too narrow.", "The remaining notes are on the crystal's structure and ground state.", "The gap in r²SCAN is typically 20 to 30% too narrow, by our tests."], "structure": {"cell": {"a": 9.281, "b": 8.411, "c": 9.417, "beta": 103.74}, "sites": [["Rb", "4e", 0.19, 0.1078, 0.0608], ["Al", "4e", 0.2016, 0.6532, 0.9322], ["H", "4e", 0.3907, 0.0639, 0.5004], ["B", "4e", 0.3351, 0.0514, 0.7001], ["P", "4e", 0.0704, 0.565, 0.2056], ["P", "4e", 0.414, 0.7639, 0.2231], ["O", "4e", 0.0789, 0.5132, 0.8049], ["O", "4e", 0.0809, 0.6541, 0.0677], ["O", "4e", 0.1029, 0.6698, 0.3416], ["O", "4e", 0.1909, 0.0717, 0.7339], ["O", "4e", 0.3061, 0.0369, 0.5382], ["O", "4e", 0.3432, 0.6304, 0.8179], ["O", "4e", 0.3422, 0.719, 0.5622], ["O", "4e", 0.4176, 0.1961, 0.7491], ["O", "4e", 0.4162, 0.5872, 0.2727]], "relaxed_in": "r²SCAN", "starting_structure": "a measured one from the Crystallography Open Database"}, "values": {"refractive_index_at_long_wavelengths": 1.55, "electronic_permittivity": 2.42, "refractive_index_at_589_nm": 1.56, "refractive_index_at_589_nm_by_polarisation": {"along b": 1.56, "at 49° from a": 1.56, "at 35° from c": 1.57}, "birefringence_at_long_wavelengths": 0.01, "birefringence_at_589_nm": 0.01, "abbe_number": 95, "onset_of_direct_absorption_at_1_per_μm_eV": 8.3, "onset_above_band_gap_eV": 1.07, "onset_of_direct_absorption_at_10_per_μm_eV": 9.15, "direct_absorption_at_589_nm_per_μm": 0, "efficiency_of_an_ideal_solar_cell_0.5_μm_thick_by_direct_absorption_percent": 0.0}, "ground_state": {"method": "r²SCAN", "program": "dft", "energy_above_hull_meV_per_atom": 0, "magnetic_order": "none"}, "notes_on_the_results": {"notes": ["Every transition is moved up by 1.16 eV, which makes the least direct gap 7.24 eV, as in HSE06. That is also its band gap.", "The transition across r²SCAN's least direct gap, at Γ, is weak: its Kane energy 2|p|²/m is 0.04 eV, as a mean over polarisations. That is summed over the 2 transitions within about 0.03 eV of the lowest. The first transition at that point whose mean Kane energy is 1 eV or more lies 1.33 eV higher.", "Direct absorption that is under 1 per μm, but can still matter in a thick piece, begins at the least direct gap of 7.24 eV.", "Some polarisation reaches 1 per μm at 8.22 eV, and at 8.60 eV all of them do, a spread of 0.37 eV. The first polarisation lies at 36° from c and the last at 31° from a, 81° apart.", "Up to 14 eV, the mean ε₂, smoothed by 0.1 eV, has a peak of 2.7 at 12.4 eV."]}, "run_times": {"this_property": ["HSE06 single point with band energies (60 atoms, 8 k-points, bands at 4 k-points): 27 s on 32 vCPUs (AMD EPYC).", "r²SCAN single point with independent-particle optics (60 atoms, 24 k-points, 12-point k-mesh for the optics, 332 bands, k·p interpolation between the k-points): 48 s on 16 vCPUs (AMD EPYC).", "r²SCAN single point with independent-particle optics (60 atoms, 24 k-points, 1 k-point for the optics, 113 empty bands): 32 s on 16 vCPUs (AMD EPYC).", "Together these used 36 vCPU-minutes."]}}